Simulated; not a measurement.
{"material": "Pnma GeSe(100) on P-4m2 HgCdTe₂(100) [zincblende (110)]", "family": "junctions of semiconductors and insulators", "design": {"substrate": "HgCdTe2", "film": "GeSe", "fit": 1}, "method": "One abrupt interface between two stoichiometric slabs in vacuum, at 0 K, with the film strained to the substrate. Indices are on the axes of each space group's standard setting. Each crystal was relaxed beforehand in r²SCAN+rVV10 in VASP. The learned potential PET-MAD ranked its faces and endings, and with D3 chose the arrangement, and but for magnetic metals and some other magnets set the film's thinning and inner displacements and each slab's far face, which DFT holds as they are. r²SCAN+rVV10 in our DFT code (PAW, 480 eV, dipole correction) relaxed up to 6 Å on each side of the interface, and the same atoms of each slab alone, for up to three pairs of endings. The values are those of the pair with the highest work of separation less the cost of its two cuts, which is the potential's less what the bare slabs gain in DFT. Band edges are those of the unstrained bulk crystals in HSE06, plus any spin–orbit shift from r²SCAN in VASP, lined up by the atoms' potentials in each slab's middle, and followed to the interface along any field there.", "check_against_measurements": {"summary": "The valence offsets were compared with published measurements on 103 pairs, whatever face was measured, and the conduction offsets on 40, many of them derived from measured gaps. They were 0.91 and 0.93 eV off (root mean square). Half of the valence offsets were within 0.38 eV, but 19 missed by over 1 eV, and the worst by 3.9 eV. Sorted afterwards, those with a face that is said to be made neutral by a partly filled plane, or with a warning of a field, did no better than predicting no change, and those with a gap of over 6 eV were about 1.2 eV off. The work and the dipole are unchecked. About a fifth of the library was added after this comparison: most of its magnets, ordered alloys and semimetals, every crystal of over 24 atoms, and those with Pr, Nd or a noble gas.", "properties": {"valence offset": {"bar": "missed, with a mean error in a change of 0.92 eV, against a bar of 0.35 and 1.76 for predicting no change", "least_change_taken_as_resolved": "0.95 eV"}, "conduction offset": {"bar": "missed, with a mean error in a change of 0.70 eV, against a bar of 0.35 and 1.42 for predicting no change", "least_change_taken_as_resolved": "0.95 eV"}}}, "warnings": ["Spin–orbit coupling may close or invert HgCdTe₂'s gap, which these edges don't allow for, so they may be out by a few tenths of an eV.", "Under this face, HgCdTe₂'s ordered cell has planes with unlike shares of Hg and Cd, where a random alloy's are alike. So its bare levels and the values belong to this ordering and ending, and needn't be the alloy's.", "HgCdTe₂ is a small ordered cell, which stands for a crystal whose mixed atoms are usually disordered. Its gap and band edges may differ from a random one's by a few tenths of an eV.", "Nothing tests how far the two crystals would react in time, or whether this interface could be grown. Other faces, endings or oxygen contents can give very different values."], "caution": "Some of these results are doubtful; see the notes after them.", "substrate": {"formula": "HgCdTe2", "space_group": "P-4m2", "lattice_lengths_A": [4.609, 4.609, 6.555], "face": "(100)", "cells_in_the_ending": 1, "outer_planes_before_relaxing": "CdTe, HgTe at 2.3 Å", "on_the_relaxed_bare_face": "each element's outermost atom lies at a depth of 0.0 Å for Te, 0.8 Å for Cd and 2.4 Å for Hg", "hse06_gap_eV": 0.43, "r2scan_rvv10_gap_without_spin_orbit_coupling_eV": 0.29, "spin_orbit_coupling_included": true, "bare_ionisation_energy_eV": 5.1, "bare_electron_affinity_eV": 4.67}, "film": {"formula": "GeSe", "space_group": "Pnma", "lattice_lengths_A": [10.904, 3.785, 4.571], "face": "(100)", "cells_in_the_ending": 1, "outer_planes_before_relaxing": "GeSe, GeSe at 2.6 Å", "on_the_relaxed_bare_face": "each element's outermost atom lies at a depth of 0.0 Å for Ge and 0.2 Å for Se", "note": "The lattice lengths are the unstrained crystal's, and the bare levels the strained film's.", "hse06_gap_eV": 1.33, "r2scan_rvv10_gap_without_spin_orbit_coupling_eV": 1.04, "spin_orbit_coupling_included": true, "bare_ionisation_energy_eV": 5.0, "bare_electron_affinity_eV": 3.67}, "fit": "5 cells of GeSe(100) on 3 of HgCdTe₂(100), with [001] along [010], in 90.6 Å² and 160 atoms; the film is strained by +3.9% and +0.8% in the plane and −1.0% along its normal", "values": {"valence_offset_eV": 0.28, "conduction_offset_eV": 1.18, "work_of_separation_J_per_m2": 0.24, "shortest_distance_across_A": 3.23, "interface_dipole_eV": 0.18, "alignment": "staggered (type II), with the lower conduction edge in HgCdTe₂ and the higher valence edge in GeSe"}, "standard_errors": {"work_of_separation_J_per_m2": 0.01, "valence_offset_eV": 0.22, "conduction_offset_eV": 0.22, "interface_dipole_eV": 0.2, "shortest_distance_across_A": 0.06}, "definitions": {"valence_offset_eV": "The film's valence edge less the substrate's.", "conduction_offset_eV": "The film's conduction edge less the substrate's.", "work_of_separation_J_per_m2": "The energy to part the interface into two relaxed slabs, with the film still strained.", "shortest_distance_across_A": "The shortest distance between an atom of the substrate and one of the film.", "interface_dipole_eV": "How far joining raises the film's levels against the substrate's, from where a common vacuum level puts them.", "standard_errors": "Rough allowances for tied endings, a field in a slab, charge in r²SCAN's bands or a semimetal's gap on the k-mesh. They aren't statistical, and leave out the method's own error."}, "search": ["the learned potential PET-MAD, with D3's dispersion, relaxed 32 placings of 2 pairs of endings, and has a work of separation of 0.26 J/m² for this one", "HgCdTe₂ ends, before relaxing and in one cell of its face, in CdTe, HgTe at 2.3 Å", "GeSe ends, before relaxing and in one cell of its face, in GeSe, GeSe at 2.6 Å", "HgCdTe₂'s indices are on its ordered cell's axes, and its (100) is the (110) face of its parent zincblende"], "other_endings": ["in the same DFT with HgCdTe₂ ending in HgTe, CdTe at 2.3 Å, which ranks 0.01 J/m² behind: valence offset +0.45 eV, conduction offset +1.35 eV, dipole +0.25 eV and work of separation 0.22 J/m², with a bare ionisation energy of 5.21 eV for HgCdTe₂ and Ge–Te nearest across (its joined cell's furthest atom, of Hg, moved 0.73 Å; less sure, for charge in r²SCAN's own bands)", "another pair of endings ties with the first, in this ranking or in the potential's alone, so its values could have come first"], "bonding": "shortest distance across 3.23 Å (Ge–Te, the film's atom first); contacts within 1.17 times their covalent radii and 0.7 Å of both atoms' shortest: none", "structure": {"cell_A": [[4.609, 0.0, 0.0], [0.0, 19.666, 0.0], [0.0, 0.0, 64.0]], "symbols": "Hg Te Cd Te Hg Te Cd Te Hg Te Cd Te Hg Te Cd Te Hg Te Cd Te Hg Te Cd Te Hg Te Cd Te Hg Te Cd Te Hg Te Cd Te Hg Te Cd Te Hg Te Cd Te Hg Te Cd Te Hg Te Cd Te Hg Te Cd Te Hg Te Cd Te Ge Se Se Ge Ge Se Se Ge Ge Se Se Ge Ge Se Se Ge Ge Se Se Ge Ge Se Se Ge Ge Se Se Ge Ge Se Se Ge Ge Se Se Ge Ge Se Se Ge Ge Se Se Ge Ge Se Se Ge Ge Se Se Ge Ge Se Se Ge Ge Se Se Ge Ge Se Se Ge Ge Se Se Ge Ge Se Se Ge Ge Se Se Ge Ge Se Se Ge Ge Se Se Ge Ge Se Se Ge Ge Se Se Ge Ge Se Se Ge Ge Se Se Ge", "substrate_atoms": 60, "positions_from_the_learned_potential_A": [[4.61, 19.22, 8.44], [2.3, 4.78, 7.64], [2.31, 3.36, 10.08], [0.0, 1.7, 10.18], [0.0, 0.0, 12.46], [2.3, 4.91, 12.46], [2.3, 3.28, 14.77], [0.0, 1.65, 14.77], [0.0, 0.0, 17.07], [2.3, 4.91, 17.07], [2.3, 3.28, 19.37], [0.0, 1.65, 19.37], [0.0, 0.0, 21.68], [2.3, 4.91, 21.68], [2.3, 3.28, 23.98], [0.0, 1.65, 23.98], [4.61, 0.1, 26.37], [2.33, 4.95, 26.26], [2.25, 2.89, 28.1], [4.56, 1.5, 28.8], [4.61, 6.11, 8.44], [2.3, 11.33, 7.64], [2.31, 9.91, 10.08], [0.0, 8.26, 10.18], [0.0, 6.56, 12.46], [2.3, 11.46, 12.46], [2.3, 9.83, 14.77], [0.0, 8.2, 14.77], [0.0, 6.56, 17.07], [2.3, 11.46, 17.07], [2.3, 9.83, 19.37], [0.0, 8.2, 19.37], [0.0, 6.56, 21.68], [2.3, 11.46, 21.68], [2.3, 9.83, 23.98], [0.0, 8.2, 23.98], [0.03, 6.64, 26.35], [2.36, 11.5, 26.27], [2.39, 9.46, 28.13], [0.09, 8.06, 28.76], [4.61, 12.66, 8.44], [2.3, 17.89, 7.64], [2.31, 16.47, 10.08], [0.0, 14.81, 10.18], [0.0, 13.11, 12.46], [2.3, 18.02, 12.46], [2.3, 16.39, 14.77], [0.0, 14.76, 14.77], [0.0, 13.11, 17.07], [2.3, 18.02, 17.07], [2.3, 16.39, 19.37], [0.0, 14.76, 19.37], [0.0, 13.11, 21.68], [2.3, 18.02, 21.68], [2.3, 16.39, 23.98], [0.0, 14.76, 23.98], [0.07, 13.19, 26.34], [2.3, 18.06, 26.27], [2.27, 16.02, 28.15], [4.58, 14.6, 28.77], [2.2, 12.94, 56.36], [3.89, 10.97, 56.14], [1.6, 12.94, 53.92], [4.53, 10.98, 53.69], [3.41, 12.95, 50.92], [1.75, 10.97, 50.64], [4.05, 12.94, 48.45], [1.11, 10.98, 48.17], [2.23, 12.93, 45.52], [3.9, 10.97, 45.24], [1.6, 12.94, 43.05], [4.54, 10.96, 42.77], [3.41, 12.95, 40.12], [1.75, 10.97, 39.84], [4.05, 12.94, 37.65], [1.11, 10.98, 37.37], [2.24, 12.95, 34.56], [3.94, 10.98, 34.32], [1.64, 12.96, 32.09], [4.56, 10.98, 31.88], [2.2, 16.87, 56.36], [3.89, 14.91, 56.14], [1.6, 16.87, 53.92], [4.53, 14.91, 53.69], [3.41, 16.88, 50.92], [1.75, 14.91, 50.64], [4.05, 16.88, 48.45], [1.11, 14.92, 48.17], [2.23, 16.86, 45.52], [3.9, 14.91, 45.24], [1.6, 16.87, 43.05], [4.54, 14.9, 42.77], [3.41, 16.88, 40.12], [1.75, 14.91, 39.84], [4.05, 16.88, 37.65], [1.11, 14.92, 37.37], [2.24, 16.89, 34.52], [3.92, 14.92, 34.45], [1.64, 16.87, 32.03], [4.51, 14.9, 31.95], [2.2, 1.14, 56.36], [3.89, 18.84, 56.14], [1.6, 1.14, 53.92], [4.53, 18.84, 53.69], [3.41, 1.15, 50.92], [1.75, 18.84, 50.64], [4.05, 1.14, 48.45], [1.11, 18.85, 48.17], [2.23, 1.13, 45.52], [3.9, 18.84, 45.24], [1.6, 1.14, 43.05], [4.54, 18.83, 42.77], [3.41, 1.15, 40.12], [1.75, 18.84, 39.84], [4.05, 1.14, 37.65], [1.11, 18.85, 37.37], [2.27, 1.14, 34.59], [3.96, 18.84, 34.34], [1.65, 1.16, 32.13], [4.55, 18.87, 31.87], [2.2, 5.07, 56.36], [3.89, 3.11, 56.14], [1.6, 5.08, 53.92], [4.53, 3.11, 53.69], [3.41, 5.08, 50.92], [1.75, 3.11, 50.64], [4.05, 5.08, 48.45], [1.11, 3.12, 48.17], [2.23, 5.06, 45.52], [3.9, 3.11, 45.24], [1.6, 5.07, 43.05], [4.54, 3.1, 42.77], [3.41, 5.08, 40.12], [1.75, 3.11, 39.84], [4.05, 5.08, 37.65], [1.11, 3.12, 37.37], [2.23, 5.09, 34.54], [3.94, 3.13, 34.4], [1.64, 5.08, 32.05], [4.54, 3.1, 31.94], [2.2, 9.01, 56.36], [3.89, 7.04, 56.14], [1.6, 9.01, 53.92], [4.53, 7.04, 53.69], [3.41, 9.01, 50.92], [1.75, 7.04, 50.64], [4.05, 9.01, 48.45], [1.11, 7.05, 48.17], [2.23, 9.0, 45.52], [3.9, 7.04, 45.24], [1.6, 9.01, 43.05], [4.54, 7.03, 42.77], [3.41, 9.01, 40.12], [1.75, 7.04, 39.84], [4.05, 9.01, 37.65], [1.11, 7.05, 37.37], [2.25, 9.03, 34.57], [3.92, 7.05, 34.43], [1.63, 9.0, 32.1], [4.5, 7.04, 31.94]], "relaxed_positions_A": [[4.61, 19.22, 8.44], [2.3, 4.78, 7.64], [2.31, 3.36, 10.08], [0.0, 1.7, 10.18], [0.0, 0.0, 12.46], [2.3, 4.91, 12.46], [2.3, 3.28, 14.77], [0.0, 1.65, 14.77], [0.0, 0.0, 17.07], [2.3, 4.91, 17.07], [2.3, 3.28, 19.37], [0.0, 1.65, 19.37], [0.0, 0.0, 21.68], [2.3, 4.91, 21.68], [2.3, 3.28, 23.98], [0.0, 1.65, 23.98], [4.6, 0.09, 26.38], [2.31, 4.96, 26.26], [2.23, 2.88, 28.09], [4.54, 1.51, 28.8], [4.61, 6.11, 8.44], [2.3, 11.33, 7.64], [2.31, 9.91, 10.08], [0.0, 8.26, 10.18], [0.0, 6.56, 12.46], [2.3, 11.46, 12.46], [2.3, 9.83, 14.77], [0.0, 8.2, 14.77], [0.0, 6.56, 17.07], [2.3, 11.46, 17.07], [2.3, 9.83, 19.37], [0.0, 8.2, 19.37], [0.0, 6.56, 21.68], [2.3, 11.46, 21.68], [2.3, 9.83, 23.98], [0.0, 8.2, 23.98], [0.01, 6.64, 26.36], [2.35, 11.51, 26.25], [2.38, 9.44, 28.08], [0.08, 8.06, 28.76], [4.61, 12.66, 8.44], [2.3, 17.89, 7.64], [2.31, 16.47, 10.08], [0.0, 14.81, 10.18], [0.0, 13.11, 12.46], [2.3, 18.02, 12.46], [2.3, 16.39, 14.77], [0.0, 14.76, 14.77], [0.0, 13.11, 17.07], [2.3, 18.02, 17.07], [2.3, 16.39, 19.37], [0.0, 14.76, 19.37], [0.0, 13.11, 21.68], [2.3, 18.02, 21.68], [2.3, 16.39, 23.98], [0.0, 14.76, 23.98], [0.05, 13.2, 26.35], [2.29, 18.05, 26.28], [2.27, 16.0, 28.14], [4.57, 14.58, 28.78], [2.26, 12.95, 56.31], [3.96, 10.99, 56.09], [1.66, 12.95, 53.86], [4.59, 10.99, 53.64], [3.47, 12.96, 50.86], [1.81, 10.99, 50.58], [4.11, 12.96, 48.39], [1.17, 11.0, 48.11], [2.29, 12.94, 45.46], [3.96, 10.99, 45.18], [1.66, 12.95, 42.99], [4.6, 10.98, 42.71], [3.47, 12.96, 40.07], [1.81, 10.99, 39.78], [4.11, 12.96, 37.59], [1.17, 11.0, 37.31], [2.24, 12.95, 34.57], [3.94, 10.99, 34.33], [1.63, 12.97, 32.09], [4.56, 10.99, 31.88], [2.26, 16.88, 56.31], [3.96, 14.92, 56.09], [1.66, 16.89, 53.86], [4.59, 14.92, 53.64], [3.47, 16.89, 50.86], [1.81, 14.92, 50.58], [4.11, 16.89, 48.39], [1.17, 14.93, 48.11], [2.29, 16.88, 45.46], [3.96, 14.92, 45.18], [1.66, 16.89, 42.99], [4.6, 14.91, 42.71], [3.47, 16.89, 40.07], [1.81, 14.92, 39.78], [4.11, 16.89, 37.59], [1.17, 14.93, 37.31], [2.25, 16.89, 34.53], [3.93, 14.92, 34.46], [1.64, 16.87, 32.04], [4.52, 14.92, 31.99], [2.26, 1.15, 56.31], [3.96, 18.85, 56.09], [1.66, 1.15, 53.86], [4.59, 18.85, 53.64], [3.47, 1.16, 50.86], [1.81, 18.85, 50.58], [4.11, 1.16, 48.39], [1.17, 18.86, 48.11], [2.29, 1.14, 45.46], [3.96, 18.85, 45.18], [1.66, 1.15, 42.99], [4.6, 18.84, 42.71], [3.47, 1.16, 40.07], [1.81, 18.85, 39.78], [4.11, 1.16, 37.59], [1.17, 18.86, 37.31], [2.27, 1.14, 34.59], [3.96, 18.84, 34.34], [1.64, 1.16, 32.13], [4.56, 18.87, 31.88], [2.26, 5.09, 56.31], [3.96, 3.12, 56.09], [1.66, 5.09, 53.86], [4.59, 3.12, 53.64], [3.47, 5.09, 50.86], [1.81, 3.12, 50.58], [4.11, 5.09, 48.39], [1.17, 3.13, 48.11], [2.29, 5.08, 45.46], [3.96, 3.12, 45.18], [1.66, 5.09, 42.99], [4.6, 3.11, 42.71], [3.47, 5.09, 40.07], [1.81, 3.12, 39.78], [4.11, 5.09, 37.59], [1.17, 3.13, 37.31], [2.24, 5.08, 34.55], [3.94, 3.12, 34.39], [1.64, 5.09, 32.05], [4.55, 3.11, 31.94], [2.26, 9.02, 56.31], [3.96, 7.05, 56.09], [1.66, 9.02, 53.86], [4.59, 7.06, 53.64], [3.47, 9.03, 50.86], [1.81, 7.05, 50.58], [4.11, 9.02, 48.39], [1.17, 7.06, 48.11], [2.29, 9.01, 45.46], [3.96, 7.05, 45.18], [1.66, 9.02, 42.99], [4.6, 7.04, 42.71], [3.47, 9.03, 40.07], [1.81, 7.05, 39.78], [4.11, 9.02, 37.59], [1.17, 7.06, 37.31], [2.25, 9.02, 34.58], [3.93, 7.05, 34.44], [1.62, 9.01, 32.1], [4.51, 7.04, 31.97]], "largest_force_eV_per_A": 0.026}, "notes_on_the_results": {"warnings": ["In r²SCAN's narrower gaps the two crystals' bands overlap, so charge that passes between them may make the offsets too small.", "The calculated cell of GeSe differs in shape from its measured one by over 5%, so the fit and the strains may not be the real crystal's."]}, "run_times": ["structure search with the learned potential PET-MAD and D3 (160 atoms): 335 s on 16 vCPUs (AMD EPYC).", "r²SCAN+rVV10 potentials and edges of a bulk crystal in our DFT code, 2 runs (4 to 8 atoms): 4 to 7 s each on 16 vCPUs (AMD EPYC).", "HSE06 band edges of a bulk crystal in our DFT code, 2 runs (4 to 8 atoms): 8 to 10 s each on 16 vCPUs (AMD EPYC).", "r²SCAN+rVV10 relaxation of a slab in our DFT code, 5 runs (60 to 160 atoms): 156 to 3,101 s each on 16 vCPUs (AMD EPYC, Intel Xeon).", "r²SCAN+rVV10 single point of a slab in our DFT code, 2 runs (160 atoms): 296 to 324 s each on 60 vCPUs (Intel Xeon).", "r²SCAN+rVV10 single point of a slab in our DFT code, 3 runs (60 to 100 atoms): 114 to 804 s each on 16 vCPUs (AMD EPYC, Intel Xeon)."]}